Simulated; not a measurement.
{"formula": "La5Rh2Ga", "space_group": "I4/mcm", "property": "electric field gradients and quadrupole couplings", "method": {"name": "r²SCAN", "program": "dft", "known_error": "In our tests on 74 crystals, none a known magnet or with a U, 83 quadrupole couplings lay typically 10% from the measured ones, but small ones can be far off, and in four salts with nearly degenerate d orbitals Fe's Mössbauer splittings were mostly 1.6 to 3 times too large."}, "notes": ["The gradients are for atoms at rest. Vzz is the tensor's principal value of largest size. A coupling is the size of eQVzz/h, for the isotope's tabulated quadrupole moment Q (Stone, IAEA, INDC(NDS)-0833, 2021). A site's number counts its element's sites in the structure's order.", "The gradients are those of the magnetic state, whose order, uneven filling of the orbitals or slight distortion can give a site a gradient or an asymmetry that the structure's symmetry forbids. Where it makes a site's atoms differ, the largest is given. An NQR line leaves out the hyperfine field of that order, which would split it."], "caution": "Some of these results are doubtful; see the notes after them.", "values": {"sites": {"La1": {"Vzz_1e21_V_per_m2": -2.7, "asymmetry": 0.0, "isotope": "139La", "quadrupole_coupling_size_MHz": 13.4, "highest_NQR_line_MHz": 2.88}, "La2": {"Vzz_1e21_V_per_m2": 5.87, "asymmetry": 0.92, "isotope": "139La", "quadrupole_coupling_size_MHz": 29.3, "highest_NQR_line_MHz": 5.7}, "Rh": {"Vzz_1e21_V_per_m2": -4.84, "asymmetry": 0.64}, "Ga": {"Vzz_1e21_V_per_m2": -1.99, "asymmetry": 0.0, "Vzz_axis": "along c (towards a neighbouring La)", "isotope": "69Ga", "quadrupole_coupling_size_MHz": 8.21, "highest_NQR_line_MHz": 4.11}}}, "structure": {"cell": {"a": 8.029, "c": 13.814}, "sites": [["La", "4c", 0, 0, 0], ["La", "16l", 0.1644, 0.6644, 0.1382], ["Rh", "8h", 0.3648, 0.8648, 0], ["Ga", "4a", 0, 0, 0.25]], "relaxed_in": "r²SCAN", "starting_structure": "a calculated one from the Alexandria database"}, "ground_state": {"method": "r²SCAN", "program": "dft", "energy_above_hull_meV_per_atom": 21, "magnetic_order": "ferromagnetic"}, "notes_on_the_results": {"notes": ["By Löwdin's projections, Ga's p orbital along the axis of Vzz holds 0.85 electrons, and the two across it 0.81 each on average. These counts move charge from anions to cations, so they compare only between sites with like neighbours, and to about 0.03 electron. In our tests an imbalance of under 0.2 electron followed the gradient poorly.", "At La1, La2 and Rh, a coarser mesh of k-points may change the gradient by up to a quarter, or by 0.04 × 10²¹ V/m² where it is small.", "Where the asymmetry is near 1, Vzz's sign and axis say little.", "The remaining notes are on the crystal's structure and ground state.", "DFT often gives a metal weak moments that the real one lacks, so this one's may not be real."]}, "run_times": {"this_property": ["r²SCAN single point with electric field gradients, 2 runs (16 atoms, spin-polarised): 49 s (432 k-points) and 61 s (200 k-points) on 16 vCPUs.", "r²SCAN single point (16 atoms, 200 k-points, spin-polarised): 27 s on 16 vCPUs (AMD EPYC).", "Together these used 37 vCPU-minutes."]}}